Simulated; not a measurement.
{"series": "Core levels after adsorption of PH3 on metals with adsorbed O", "what_changes": "the metal, with its usual cover of O", "about": "These values are gathered from the members' own records, and the series may have further members that aren't given here. A pair of members is compared in the methods that have both. The methods disagree on it if two put it in opposite orders, each by more than any stated margin, and it's otherwise too close to tell if one is within that margin. Signs are counted likewise. A percentage is null where the mean size is within the margin. Agreement between methods doesn't show that they're right.", "quantities": [{"quantity": "P 2p3/2 binding energy from the Fermi level, in eV", "methods_and_checks": ["Plane-wave PAW DFT in VASP 6.6.1, as the difference of total energies with and without a core hole, corrected on a surface for the hole's periodic images. Each functional takes the same structure, which r²SCAN+rVV10 in our DFT code relaxed, mostly from a learned potential's proposal. Each element's binding energies are tied to one measured line, so the functionals' agreement on their size shows little, and it's their changes between members that test them. The runs have a frozen core, and on our test molecules r²SCAN's 2p shifts of Al, Si, P and S were on average 6 to 7% larger than all-electron PySCF's, by up to 0.6 eV, and some metals' were off by as large a share or more. A small shift whose initial- and final-state parts nearly cancel can be off by a larger one. A member with unlike atoms of an element gives the sort that its note names. Unless the quantity names an element, that atom can be of another element from one member to the next, as the one that binds comes first. Outside metals each face has its own zero, its vacuum level, so a change of binding energy between faces includes that of their potentials, and spectra wouldn't show it as it stands. Members can differ in their site and coverage, and their own records have the known errors."], "members": [{"member": "Mo(110), with half a layer of O in threefold hollows (2×1)", "note": "2p3/2 of P in PH3, bonded to 3 H, and to Mo of the surface; its sort is unchecked against measurements", "r²SCAN": 130.76, "RPBE": 130.76, "PBEsol": 130.7}, {"member": "Ru(0001), with a quarter layer of O in hcp hollows (2×2)", "note": "2p3/2 of P in PH3, bonded to 3 H, and to Ru of the surface; its sort is unchecked against measurements", "r²SCAN": 130.5, "RPBE": 130.52, "PBEsol": 130.43}, {"member": "Ir(111), with a quarter layer of O in fcc hollows (2×2)", "note": "2p3/2 of P in PH3, bonded to 3 H, and to Ir of the surface; its sort is unchecked against measurements", "r²SCAN": 130.67, "RPBE": 130.7, "PBEsol": 130.62}], "agreement": {"margin": 0.1, "all methods": {"on_each_member's_sign": {"agree": 3, "disagree": 0}, "on_each_pair's_order": {"agree": 2, "disagree": 0, "too_close_to_tell": 1}}, "RPBE against r²SCAN": {"on_each_member's_sign": {"agree": 3, "disagree": 0}, "on_each_pair's_order": {"agree": 2, "disagree": 0, "too_close_to_tell": 1}, "mean_difference": 0.0167, "mean_absolute_difference_as_percent_of_the_mean_size": 0.0, "mean_absolute_difference_in_changes_between_members_as_percent_of_their_mean_size": 11.5}, "PBEsol against r²SCAN": {"on_each_member's_sign": {"agree": 3, "disagree": 0}, "on_each_pair's_order": {"agree": 2, "disagree": 0, "too_close_to_tell": 1}, "mean_difference": -0.06, "mean_absolute_difference_as_percent_of_the_mean_size": 0.0, "mean_absolute_difference_in_changes_between_members_as_percent_of_their_mean_size": 7.7}}}, {"quantity": "shift from free PH3's P bonded to 3 H, in eV", "methods_and_checks": ["Plane-wave PAW DFT in VASP 6.6.1, as the difference of total energies with and without a core hole, corrected on a surface for the hole's periodic images. Each functional takes the same structure, which r²SCAN+rVV10 in our DFT code relaxed, mostly from a learned potential's proposal. Each element's binding energies are tied to one measured line, so the functionals' agreement on their size shows little, and it's their changes between members that test them. The runs have a frozen core, and on our test molecules r²SCAN's 2p shifts of Al, Si, P and S were on average 6 to 7% larger than all-electron PySCF's, by up to 0.6 eV, and some metals' were off by as large a share or more. A small shift whose initial- and final-state parts nearly cancel can be off by a larger one. A member with unlike atoms of an element gives the sort that its note names. Unless the quantity names an element, that atom can be of another element from one member to the next, as the one that binds comes first. Outside metals each face has its own zero, its vacuum level, so a change of binding energy between faces includes that of their potentials, and spectra wouldn't show it as it stands. Members can differ in their site and coverage, and their own records have the known errors."], "members": [{"member": "Mo(110), with half a layer of O in threefold hollows (2×1)", "note": "2p3/2 of P in PH3, bonded to 3 H, and to Mo of the surface; counted from free PH3's P bonded to 3 H; its sort is unchecked against measurements", "r²SCAN": -1.18, "RPBE": -1.38, "PBEsol": -1.18}, {"member": "Ru(0001), with a quarter layer of O in hcp hollows (2×2)", "note": "2p3/2 of P in PH3, bonded to 3 H, and to Ru of the surface; counted from free PH3's P bonded to 3 H; its sort is unchecked against measurements", "r²SCAN": -1.33, "RPBE": -1.5, "PBEsol": -1.3}, {"member": "Ir(111), with a quarter layer of O in fcc hollows (2×2)", "note": "2p3/2 of P in PH3, bonded to 3 H, and to Ir of the surface; counted from free PH3's P bonded to 3 H; its sort is unchecked against measurements", "r²SCAN": -0.66, "RPBE": -0.88, "PBEsol": -0.69}], "agreement": {"margin": 0.1, "all methods": {"on_each_member's_sign": {"agree": 3, "disagree": 0}, "on_each_pair's_order": {"agree": 3, "disagree": 0}}, "RPBE against r²SCAN": {"on_each_member's_sign": {"agree": 3, "disagree": 0}, "on_each_pair's_order": {"agree": 3, "disagree": 0}, "mean_difference": -0.197, "mean_absolute_difference_as_percent_of_the_mean_size": 18.6, "mean_absolute_difference_in_changes_between_members_as_percent_of_their_mean_size": 7.5}, "PBEsol against r²SCAN": {"on_each_member's_sign": {"agree": 3, "disagree": 0}, "on_each_pair's_order": {"agree": 3, "disagree": 0}, "mean_difference": 0.0, "mean_absolute_difference_as_percent_of_the_mean_size": 1.9, "mean_absolute_difference_in_changes_between_members_as_percent_of_their_mean_size": 9.0}}}, {"quantity": "shift from the substrate's own line, of a surface atom that the species has changed, in eV", "methods_and_checks": ["Plane-wave PAW DFT in VASP 6.6.1, as the difference of total energies with and without a core hole, corrected on a surface for the hole's periodic images. Each functional takes the same structure, which r²SCAN+rVV10 in our DFT code relaxed, mostly from a learned potential's proposal. Each element's binding energies are tied to one measured line, so the functionals' agreement on their size shows little, and it's their changes between members that test them. The runs have a frozen core, and on our test molecules r²SCAN's 2p shifts of Al, Si, P and S were on average 6 to 7% larger than all-electron PySCF's, by up to 0.6 eV, and some metals' were off by as large a share or more. A small shift whose initial- and final-state parts nearly cancel can be off by a larger one. A member with unlike atoms of an element gives the sort that its note names. Unless the quantity names an element, that atom can be of another element from one member to the next, as the one that binds comes first. Outside metals each face has its own zero, its vacuum level, so a change of binding energy between faces includes that of their potentials, and spectra wouldn't show it as it stands. Members can differ in their site and coverage, and their own records have the known errors."], "members": [{"member": "Mo(110), with half a layer of O in threefold hollows (2×1)", "note": "3d5/2 of surface Mo bonded to O and 10 Mo, and to P of the species; its sort is unchecked against measurements", "r²SCAN": 0.02, "RPBE": 0.0, "PBEsol": -0.01}, {"member": "Ru(0001), with a quarter layer of O in hcp hollows (2×2)", "note": "3d5/2 of surface Ru bonded to 9 Ru, and to P of the species; its sort is unchecked against measurements", "r²SCAN": -0.36, "RPBE": -0.33, "PBEsol": -0.34}, {"member": "Ir(111), with a quarter layer of O in fcc hollows (2×2)", "note": "4f7/2 of surface Ir bonded to 9 Ir, and to P of the species; its sort is unchecked against measurements", "r²SCAN": -0.24, "RPBE": -0.24, "PBEsol": -0.26}], "agreement": {"margin": 0.1, "all methods": {"on_each_member's_sign": {"agree": 2, "disagree": 0, "too_close_to_tell": 1}, "on_each_pair's_order": {"agree": 2, "disagree": 0, "too_close_to_tell": 1}}, "RPBE against r²SCAN": {"on_each_member's_sign": {"agree": 2, "disagree": 0, "too_close_to_tell": 1}, "on_each_pair's_order": {"agree": 2, "disagree": 0, "too_close_to_tell": 1}, "mean_difference": 0.00333, "mean_absolute_difference_as_percent_of_the_mean_size": 8.1, "mean_absolute_difference_in_changes_between_members_as_percent_of_their_mean_size": 13.2}, "PBEsol against r²SCAN": {"on_each_member's_sign": {"agree": 2, "disagree": 0, "too_close_to_tell": 1}, "on_each_pair's_order": {"agree": 2, "disagree": 0, "too_close_to_tell": 1}, "mean_difference": -0.01, "mean_absolute_difference_as_percent_of_the_mean_size": 11.3, "mean_absolute_difference_in_changes_between_members_as_percent_of_their_mean_size": 13.2}}}]}